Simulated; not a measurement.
{"formula": "Ti4W", "space_group": "P2_1/m", "property": "Bader charges", "method": {"name": "r²SCAN, with Bader's analysis of the density", "program": "our DFT code", "known_error": "In our tests on over 100 crystals, our DFT code's and VASP's mean charges of an element differed by 0.01 e in the median, and by about 0.3 e at most, in perchlorates, where our DFT code's match a calculation with all the electrons."}, "notes": ["Sites are numbered by element in the order of the structure's list, and are given only where an element's atoms differ by 0.05 e or more.", "A Bader charge is not an oxidation state: in a salt it's usually smaller, and in an alloy it also counts how the atoms share the space.", "Our own script averages the atoms' charges, and gives any maximum of the density on a bond between two like atoms of a non-metal or metalloid to those atoms.", "Electrons between the atoms, as in an electride, count as an atom's unless the density has a maximum there.", "The values leave out spin–orbit coupling."], "caution": "The crystal's structure or ground state is in some doubt; see the notes after the results.", "structure": {"cell": {"a": 5.234, "b": 4.623, "c": 7.104, "beta": 100.97}, "sites": [["Ti", "2e", 0.0418, 0.25, 0.3518], ["Ti", "2e", 0.2837, 0.25, 0.7356], ["Ti", "2e", 0.4583, 0.25, 0.1443], ["Ti", "2e", 0.8608, 0.25, 0.9261], ["W", "2e", 0.6492, 0.25, 0.541]], "relaxed_in": "r²SCAN", "starting_structure": "a calculated one from the Alexandria database"}, "values": {"mean_charges_e": {"Ti": 0.48, "W": -1.9}, "charges_of_unlike_sites_e": {"Ti1": 0.84, "Ti2": 0.47, "Ti3": 0.36, "Ti4": 0.23}, "mean_basin_volumes_Å3": {"Ti": 14.6, "W": 25.8}}, "ground_state": {"method": "r²SCAN", "program": "our DFT code", "energy_above_hull_meV_per_atom": 81, "magnetic_order": "antiferromagnetic", "kind_of_order_is_decided_in_this_method": false}, "notes_on_the_results": {"notes": ["The remaining notes are on the crystal's structure and ground state.", "The magnetic order is undecided, since the lowest states are too close to rank with confidence. Only some starts reach its moments, and DFT often gives such a metal moments that the real one lacks, so this one's may not be real."]}, "run_times": {"this_property": ["Our DFT code, r²SCAN single point with Bader charges (20 atoms, 270 k-points, spin-polarised): 2.0 min on 16 vCPUs (AMD EPYC)."]}}